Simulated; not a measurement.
{"formula": "Ba2HfOS3", "space_group": "Immm", "property": "lattice thermal conductivity", "of": {"temperature_K": 300}, "method": {"name": "the phonons' Boltzmann equation by relaxation times, with three-phonon and isotope scattering, and wave-like tunnelling between branches, on forces from r²SCAN", "program": "The DFT code and phono3py 4.13, with our own scripts for the force constants", "known_error": "In our tests near 300 K, some in PBEsol, crystals that were too anharmonic for this method or had imaginary modes came out at 0.3 to 4 times the measured value."}, "notes": ["The crystal is taken as perfectly ordered, and any mixing of its elements on one kind of site, as in a solid solution, would usually lower the conductivity, and greatly if their masses differ widely.", "The values leave out spin–orbit coupling.", "The remaining notes are on the crystal's structure and ground state.", "The gap in r²SCAN is typically 20 to 30% too narrow, by our tests."], "caution": "Some of these results are doubtful; see the notes after them.", "structure": {"cell": {"a": 4.142, "b": 5.037, "c": 16.272}, "sites": [["Ba", "4i", 0, 0, 0.3543], ["Hf", "2a", 0, 0, 0], ["O", "2b", 0, 0.5, 0.5], ["S", "2d", 0.5, 0, 0.5], ["S", "4i", 0, 0, 0.16]], "relaxed_in": "r²SCAN", "starting_structure": "a calculated one from the Alexandria database"}, "values": {"conductivity_W_per_m_K": null}, "ground_state": {"method": "r²SCAN", "program": "dft", "energy_above_hull_meV_per_atom": 53, "magnetic_order": "none"}, "notes_on_the_results": {"notes": ["The conductivity isn't settled, since the fitted force constants give imaginary phonons, among them one of 22i cm⁻¹ at Γ, moving the atoms mostly along b, with 34% of its kinetic energy on Ba, 33% on O and 24% on Hf, so the crystal may be unstable at 0 K in this method, though the error from the fit or the k-points can be as large in a soft mode.", "With the imaginary modes simply left out, phono3py gives 2.6 W/(m K) at 300 K, as a mean over directions, with principal values from 1.6 to 3.4. That is by relaxation times and tunnelling, and without four-phonon scattering. It may be far off, and counts as no value. In our test in DFT, five real crystals with modes of up to 110i cm⁻¹ came out at 0.3 to 1.9 times their measured conductivities.", "In its harmonic spectrum, by frozen waves, a mode at Γ or on the zone's boundary is too soft, beside the calculation's noise, to be sure of its frequency or that it's real."]}, "run_times": {"this_property": ["Drawing of randomly displaced supercells: 1 s on 4 vCPUs (AMD EPYC).", "r²SCAN single point, 152 runs: from 8 s (21 atoms, 2×2×2 k-mesh) to 27 s (35 atoms, 2×2×2 k-mesh) on 4 vCPUs (AMD EPYC), summing to 43 min.", "r²SCAN DFPT permittivity and Born charges with their ground state (7 atoms, 100 k-points, further k-points of its own for the field's response): 20 s on 16 vCPUs (AMD EPYC).", "phono3py, harmonic phonons, after a fit of force constants to given forces (7 atoms, 1,950 q-points): 19 s on 16 vCPUs (AMD EPYC).", "phono3py, phonon Boltzmann transport by relaxation times with three-phonon scattering, after a fit of force constants to given forces (7 atoms, 1,950 q-points): 4.3 min on 16 vCPUs (AMD EPYC).", "Together these used 4.2 vCPU-hours."]}}